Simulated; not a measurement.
{"formula": "KNaLiBr3", "space_group": "P2_1/m", "property": "effective masses", "method": {"name": "r²SCAN+rVV10 without spin–orbit coupling or phonons, as the bare bands' conductivity masses, averaged over each edge's carriers at 300 K", "program": "The DFT code and BoltzTraP2 26.3.1", "known_error": "We have no test on bands as narrow as its holes', whose masses depend strongly on the functional, and whose real carriers often hop as small polarons, while in our tests the electrons' masses of 12 semiconductors were 8% off HSE06's."}, "notes": ["A carrier's mass is the harmonic mean over directions.", "The distance to the next band is the least at one k-point, among the states within 0.1 eV of the edge.", "The remaining notes are on the crystal's structure and ground state.", "The gap of a halide in r²SCAN+rVV10 is typically 25 to 35% too narrow, by our tests."], "structure": {"cell": {"a": 8.733, "b": 4.286, "c": 9.552, "beta": 105.12}, "sites": [["K", "2e", 0.1998, 0.25, 0.2281], ["Na", "2e", 0.6588, 0.25, 0.1327], ["Li", "2e", 0.1015, 0.25, 0.6092], ["Br", "2e", 0.1026, 0.25, 0.8647], ["Br", "2e", 0.5448, 0.25, 0.8205], ["Br", "2e", 0.8043, 0.25, 0.4784]], "relaxed_in": "r²SCAN+rVV10", "starting_structure": "a calculated one from the Alexandria database"}, "values": {"electron_mass_mₑ": 0.39, "electron_masses_by_direction_mₑ": {"along b": 0.38, "across that direction": 0.39}, "electron_density_of_states_mass_mₑ": 0.38, "effective_density_of_conduction_states_at_300_K_per_cm3": 5.9e+18, "conduction_bottom_at": "Γ", "distance_to_the_next_conduction_band_eV": 1.14, "hole_mass_mₑ": 3.6, "hole_masses_by_direction_mₑ": {"at 4° from [101]": 2.0, "along b": 3.4, "at 2° from [10−1]": 27}, "hole_density_of_states_mass_mₑ": 5.6, "effective_density_of_valence_states_at_300_K_per_cm3": 3.3e+20, "valence_top_at": "Γ", "distance_to_the_next_valence_band_eV": 0.0}, "ground_state": {"method": "r²SCAN+rVV10", "program": "dft", "energy_above_hull_meV_per_atom": 33, "magnetic_order": "none"}, "run_times": {"this_property": ["r²SCAN+rVV10 single point with band energies, 6 runs (12 atoms, 30 k-points): from 4 s (bands at 42 k-points) to 30 s (bands at 320 k-points) on 16 vCPUs, summing to 73 s.", "BoltzTraP2, band interpolation and Boltzmann transport (12 atoms, 8 bands, 555 irreducible k-points): 23 s on 4 vCPUs (AMD EPYC).", "Together these used 21 vCPU-minutes."]}}